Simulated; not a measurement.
{"series": "Guests making the same hops into vacancies of amorphous Ta₄₀W₃₅Si₂₅: hop 4, between sites of Ta", "what_changes": "the guest", "about": "These values are gathered from the members' own records, and the series may have further members that aren't given here. A pair of members is compared in the methods that have both. The methods disagree on it if two put it in opposite orders, each by more than any stated margin, and it's otherwise too close to tell if one is within that margin. Signs are counted likewise. A percentage is null where the mean size is within the margin. Agreement between methods doesn't show that they're right.", "quantities": [{"quantity": "the energy of putting the guest on that site, against both elements, in eV", "methods_and_checks": ["Plane-wave PAW DFT, on paths that a learned potential proposed, in cells of 100 to 120 atoms that learned potentials quenched. The other methods are single points on them, and PBEsol's and RPBE's are scaled to their own volumes. This sort of host hasn't been checked. In metallic glasses, changes between guests in the main method's mean activation over the host's own atom missed those in measured activation energies of diffusion by 105% of their size. Sites differ, and one guest's barriers in one host scatter by a median 60% of their mean."], "members": [{"member": "Li", "r²SCAN": 1.15, "PBEsol": 1.1, "RPBE": 0.97}, {"member": "Be", "r²SCAN": 1.39, "PBEsol": 1.31, "RPBE": 1.19}, {"member": "B", "note": "With no vacancy beside it, the guest slid 1.1 Å off the site.", "r²SCAN": 2.38, "PBEsol": 2.27, "RPBE": 2.2}, {"member": "Mg", "r²SCAN": 1.35, "PBEsol": 1.31, "RPBE": 1.22}, {"member": "Al", "r²SCAN": 0.77, "PBEsol": 0.7, "RPBE": 0.65}, {"member": "Si", "r²SCAN": 1.37, "PBEsol": 1.05, "RPBE": 1.18}, {"member": "P", "r²SCAN": 1.67, "PBEsol": 1.3, "RPBE": 1.5}, {"member": "K", "r²SCAN": 6.11, "PBEsol": 5.76, "RPBE": 6.07}, {"member": "Ti", "r²SCAN": -0.5, "PBEsol": -0.53, "RPBE": -0.48}, {"member": "V", "r²SCAN": 0.07, "PBEsol": 0.07, "RPBE": 0.03}, {"member": "Cr"}, {"member": "Mn"}, {"member": "Fe"}, {"member": "Co"}, {"member": "Ni"}, {"member": "Cu", "r²SCAN": 1.5, "PBEsol": 1.38, "RPBE": 1.3}, {"member": "Zn", "r²SCAN": 1.49, "PBEsol": 1.37, "RPBE": 1.35}, {"member": "Ga", "r²SCAN": 1.42, "PBEsol": 1.23, "RPBE": 1.28}, {"member": "Ge", "r²SCAN": 1.96, "PBEsol": 1.59, "RPBE": 1.73}, {"member": "Y", "r²SCAN": 1.54, "PBEsol": 1.26, "RPBE": 1.36}, {"member": "Zr", "r²SCAN": 0.01, "PBEsol": -0.09, "RPBE": -0.05}, {"member": "Nb", "r²SCAN": -0.03, "PBEsol": -0.04, "RPBE": -0.05}, {"member": "Ru", "r²SCAN": 0.45, "PBEsol": 0.41, "RPBE": 0.34}, {"member": "Rh", "r²SCAN": 0.27, "PBEsol": 0.17, "RPBE": 0.13}, {"member": "Pd", "r²SCAN": 0.84, "PBEsol": 0.6, "RPBE": 0.63}, {"member": "Ag", "r²SCAN": 2.39, "PBEsol": 2.07, "RPBE": 2.15}, {"member": "In", "r²SCAN": 2.42, "PBEsol": 2.26, "RPBE": 2.39}, {"member": "Sn", "r²SCAN": 2.52, "PBEsol": 2.27, "RPBE": 2.35}, {"member": "Sb", "r²SCAN": 2.93, "PBEsol": 2.48, "RPBE": 2.65}, {"member": "La", "r²SCAN": 3.44, "PBEsol": 2.93, "RPBE": 3.08}, {"member": "Hf", "r²SCAN": -0.11, "PBEsol": -0.15, "RPBE": -0.08}, {"member": "W", "r²SCAN": 0.73, "PBEsol": 0.64, "RPBE": 0.64}, {"member": "Re", "r²SCAN": 0.67, "PBEsol": 0.65, "RPBE": 0.63}, {"member": "Ir", "r²SCAN": 0.41, "PBEsol": 0.35, "RPBE": 0.3}, {"member": "Pt", "r²SCAN": 0.54, "PBEsol": 0.39, "RPBE": 0.39}, {"member": "Au", "r²SCAN": 2.01, "PBEsol": 1.68, "RPBE": 1.75}, {"member": "Bi", "r²SCAN": 4.15, "PBEsol": 3.59, "RPBE": 3.8}]}, {"quantity": "the guest's binding to the vacancy, positive where they attract, in eV", "methods_and_checks": ["Plane-wave PAW DFT, on paths that a learned potential proposed, in cells of 100 to 120 atoms that learned potentials quenched. The other methods are single points on them, and PBEsol's and RPBE's are scaled to their own volumes. This sort of host hasn't been checked. In metallic glasses, changes between guests in the main method's mean activation over the host's own atom missed those in measured activation energies of diffusion by 105% of their size. Sites differ, and one guest's barriers in one host scatter by a median 60% of their mean."], "members": [{"member": "Li", "r²SCAN": 0.19, "PBEsol": 0.14, "RPBE": 0.13}, {"member": "Be", "r²SCAN": -0.15, "PBEsol": -0.14, "RPBE": -0.16}, {"member": "B", "note": "Its record lists a doubt.", "r²SCAN": -0.16, "PBEsol": -0.18, "RPBE": -0.17}, {"member": "Mg", "r²SCAN": 0.33, "PBEsol": 0.3, "RPBE": 0.29}, {"member": "Al", "r²SCAN": 0.0, "PBEsol": 0.0, "RPBE": 0.0}, {"member": "Si", "note": "Its record lists a doubt.", "r²SCAN": -0.2, "PBEsol": -0.17, "RPBE": -0.18}, {"member": "P", "note": "The guest's places with and without the vacancy are 2.5 Å apart, so the difference between two sites would count as binding."}, {"member": "K", "r²SCAN": 1.71, "PBEsol": 1.55, "RPBE": 1.67}, {"member": "Ti", "r²SCAN": -0.01, "PBEsol": -0.02, "RPBE": -0.01}, {"member": "V", "r²SCAN": -0.25, "PBEsol": -0.24, "RPBE": -0.23}, {"member": "Cr"}, {"member": "Mn"}, {"member": "Fe"}, {"member": "Co"}, {"member": "Ni"}, {"member": "Cu", "note": "The pair falls from its start with hardly any barrier, so that is no resting place."}, {"member": "Zn", "note": "The guest's places with and without the vacancy are 1.8 Å apart, so the difference between two sites would count as binding."}, {"member": "Ga", "note": "The guest's places with and without the vacancy are 1.9 Å apart, so the difference between two sites would count as binding."}, {"member": "Ge", "note": "The guest's places with and without the vacancy are 2.1 Å apart, so the difference between two sites would count as binding."}, {"member": "Y", "r²SCAN": 1.12, "PBEsol": 1.0, "RPBE": 1.0}, {"member": "Zr", "r²SCAN": 0.5, "PBEsol": 0.44, "RPBE": 0.43}, {"member": "Nb", "r²SCAN": 0.06, "PBEsol": 0.05, "RPBE": 0.04}, {"member": "Ru", "r²SCAN": -0.08, "PBEsol": 0.0, "RPBE": -0.01}, {"member": "Rh", "r²SCAN": 0.04, "PBEsol": 0.11, "RPBE": 0.09}, {"member": "Pd", "r²SCAN": 0.19, "PBEsol": 0.16, "RPBE": 0.18}, {"member": "Ag", "note": "The guest's places with and without the vacancy are 2.4 Å apart, so the difference between two sites would count as binding."}, {"member": "In", "note": "The guest's places with and without the vacancy are 2.0 Å apart, so the difference between two sites would count as binding."}, {"member": "Sn", "note": "The pair falls from its start with hardly any barrier, so that is no resting place."}, {"member": "Sb", "note": "The guest's places with and without the vacancy are 2.3 Å apart, so the difference between two sites would count as binding."}, {"member": "La", "r²SCAN": 1.97, "PBEsol": 1.74, "RPBE": 1.85}, {"member": "Hf", "r²SCAN": 0.34, "PBEsol": 0.32, "RPBE": 0.32}, {"member": "W", "r²SCAN": -0.26, "PBEsol": -0.22, "RPBE": -0.23}, {"member": "Re", "r²SCAN": -0.2, "PBEsol": -0.11, "RPBE": -0.13}, {"member": "Ir", "r²SCAN": 0.06, "PBEsol": 0.11, "RPBE": 0.1}, {"member": "Pt", "r²SCAN": 0.16, "PBEsol": 0.19, "RPBE": 0.19}, {"member": "Au", "note": "The guest's places with and without the vacancy are 2.4 Å apart, so the difference between two sites would count as binding."}, {"member": "Bi", "note": "The guest's places with and without the vacancy are 2.1 Å apart, so the difference between two sites would count as binding."}]}, {"quantity": "the hop's barrier, in eV", "methods_and_checks": ["Plane-wave PAW DFT, on paths that a learned potential proposed, in cells of 100 to 120 atoms that learned potentials quenched. The other methods are single points on them, and PBEsol's and RPBE's are scaled to their own volumes. This sort of host hasn't been checked. In metallic glasses, changes between guests in the main method's mean activation over the host's own atom missed those in measured activation energies of diffusion by 105% of their size. Sites differ, and one guest's barriers in one host scatter by a median 60% of their mean."], "members": [{"member": "Li", "r²SCAN": 0.19, "PBEsol": 0.24, "RPBE": 0.21}, {"member": "Be", "r²SCAN": 0.2, "PBEsol": 0.17, "RPBE": 0.16}, {"member": "B", "note": "Its record lists a doubt.", "r²SCAN": 0.75, "PBEsol": 0.72, "RPBE": 0.63}, {"member": "Mg", "r²SCAN": 0.16, "PBEsol": 0.16, "RPBE": 0.15}, {"member": "Al", "r²SCAN": 0.08, "PBEsol": 0.08, "RPBE": 0.07}, {"member": "Si", "note": "Its record lists a doubt.", "r²SCAN": 0.11, "PBEsol": 0.07, "RPBE": 0.04}, {"member": "P", "note": "From both sites the guest relaxed to within 1 Å of one place, so it makes no hop between them."}, {"member": "K", "note": "From both sites the guest relaxed to within 1 Å of one place, so it makes no hop between them."}, {"member": "Ti", "r²SCAN": 1.12, "PBEsol": 1.1, "RPBE": 1.0}, {"member": "V", "r²SCAN": 1.0, "PBEsol": 1.17, "RPBE": 1.01}, {"member": "Cr"}, {"member": "Mn"}, {"member": "Fe"}, {"member": "Co"}, {"member": "Ni"}, {"member": "Cu", "note": "The guest hardly rests at its start, as its path rises by under 0.05 eV, on the band or in the single points."}, {"member": "Zn", "note": "From both sites the guest relaxed to within 1 Å of one place, so it makes no hop between them."}, {"member": "Ga", "note": "From both sites the guest relaxed to within 1 Å of one place, so it makes no hop between them."}, {"member": "Ge", "note": "From both sites the guest relaxed to within 1 Å of one place, so it makes no hop between them."}, {"member": "Y", "r²SCAN": 0.29, "PBEsol": 0.32, "RPBE": 0.23}, {"member": "Zr", "r²SCAN": 0.99, "PBEsol": 0.96, "RPBE": 0.88}, {"member": "Nb", "r²SCAN": 1.35, "PBEsol": 1.3, "RPBE": 1.21}, {"member": "Ru", "r²SCAN": 1.05, "PBEsol": 1.08, "RPBE": 0.97}, {"member": "Rh", "r²SCAN": 0.66, "PBEsol": 0.72, "RPBE": 0.63}, {"member": "Pd", "r²SCAN": 0.19, "PBEsol": 0.23, "RPBE": 0.17}, {"member": "Ag", "note": "From both sites the guest relaxed to within 1 Å of one place, so it makes no hop between them."}, {"member": "In", "note": "From both sites the guest relaxed to within 1 Å of one place, so it makes no hop between them."}, {"member": "Sn", "note": "The guest hardly rests at its start, as its path rises by under 0.05 eV, on the band or in the single points."}, {"member": "Sb", "note": "From both sites the guest relaxed to within 1 Å of one place, so it makes no hop between them."}, {"member": "La", "note": "From both sites the guest relaxed to within 1 Å of one place, so it makes no hop between them."}, {"member": "Hf", "r²SCAN": 1.06, "PBEsol": 1.0, "RPBE": 0.92}, {"member": "Ta", "r²SCAN": 1.41, "PBEsol": 1.34, "RPBE": 1.25}, {"member": "W", "r²SCAN": 1.23, "PBEsol": 1.25, "RPBE": 1.11}, {"member": "Re", "r²SCAN": 1.25, "PBEsol": 1.28, "RPBE": 1.15}, {"member": "Ir", "r²SCAN": 0.78, "PBEsol": 0.82, "RPBE": 0.73}, {"member": "Pt", "r²SCAN": 0.19, "PBEsol": 0.29, "RPBE": 0.2}, {"member": "Au", "note": "From both sites the guest relaxed to within 1 Å of one place, so it makes no hop between them."}, {"member": "Bi", "note": "From both sites the guest relaxed to within 1 Å of one place, so it makes no hop between them."}]}, {"quantity": "the energy of forming the vacancy beside the guest and making the hop, over that for the host's own atom, in eV", "methods_and_checks": ["Plane-wave PAW DFT, on paths that a learned potential proposed, in cells of 100 to 120 atoms that learned potentials quenched. The other methods are single points on them, and PBEsol's and RPBE's are scaled to their own volumes. This sort of host hasn't been checked. In metallic glasses, changes between guests in the main method's mean activation over the host's own atom missed those in measured activation energies of diffusion by 105% of their size. Sites differ, and one guest's barriers in one host scatter by a median 60% of their mean."], "members": [{"member": "Li", "r²SCAN": -1.41, "PBEsol": -1.24, "RPBE": -1.17}, {"member": "Be", "r²SCAN": -1.06, "PBEsol": -1.02, "RPBE": -0.93}, {"member": "B", "note": "Its record lists a doubt.", "r²SCAN": -0.5, "PBEsol": -0.44, "RPBE": -0.45}, {"member": "Mg", "r²SCAN": -1.58, "PBEsol": -1.48, "RPBE": -1.39}, {"member": "Al", "r²SCAN": -1.33, "PBEsol": -1.26, "RPBE": -1.19}, {"member": "Si", "note": "Its record lists a doubt.", "r²SCAN": -1.1, "PBEsol": -1.1, "RPBE": -1.03}, {"member": "P", "note": "From both sites the guest relaxed to within 1 Å of one place, so it makes no hop between them."}, {"member": "K", "note": "From both sites the guest relaxed to within 1 Å of one place, so it makes no hop between them."}, {"member": "Ti", "r²SCAN": -0.29, "PBEsol": -0.22, "RPBE": -0.24}, {"member": "V", "r²SCAN": -0.17, "PBEsol": 0.07, "RPBE": -0.01}, {"member": "Cr"}, {"member": "Mn"}, {"member": "Fe"}, {"member": "Co"}, {"member": "Ni"}, {"member": "Cu", "note": "The guest hardly rests at its start, as its path rises by under 0.05 eV, on the band or in the single points."}, {"member": "Zn", "note": "From both sites the guest relaxed to within 1 Å of one place, so it makes no hop between them."}, {"member": "Ga", "note": "From both sites the guest relaxed to within 1 Å of one place, so it makes no hop between them."}, {"member": "Ge", "note": "From both sites the guest relaxed to within 1 Å of one place, so it makes no hop between them."}, {"member": "Y", "r²SCAN": -2.24, "PBEsol": -2.02, "RPBE": -2.02}, {"member": "Zr", "r²SCAN": -0.93, "PBEsol": -0.82, "RPBE": -0.8}, {"member": "Nb", "r²SCAN": -0.12, "PBEsol": -0.08, "RPBE": -0.08}, {"member": "Ru", "r²SCAN": -0.28, "PBEsol": -0.26, "RPBE": -0.26}, {"member": "Rh", "r²SCAN": -0.8, "PBEsol": -0.73, "RPBE": -0.71}, {"member": "Pd", "r²SCAN": -1.42, "PBEsol": -1.27, "RPBE": -1.26}, {"member": "Ag", "note": "From both sites the guest relaxed to within 1 Å of one place, so it makes no hop between them."}, {"member": "In", "note": "From both sites the guest relaxed to within 1 Å of one place, so it makes no hop between them."}, {"member": "Sn", "note": "The guest hardly rests at its start, as its path rises by under 0.05 eV, on the band or in the single points."}, {"member": "Sb", "note": "From both sites the guest relaxed to within 1 Å of one place, so it makes no hop between them."}, {"member": "La", "note": "From both sites the guest relaxed to within 1 Å of one place, so it makes no hop between them."}, {"member": "Hf", "r²SCAN": -0.7, "PBEsol": -0.65, "RPBE": -0.65}, {"member": "W", "r²SCAN": 0.08, "PBEsol": 0.12, "RPBE": 0.09}, {"member": "Re", "r²SCAN": 0.04, "PBEsol": 0.06, "RPBE": 0.03}, {"member": "Ir", "r²SCAN": -0.68, "PBEsol": -0.63, "RPBE": -0.62}, {"member": "Pt", "r²SCAN": -1.38, "PBEsol": -1.24, "RPBE": -1.23}, {"member": "Au", "note": "From both sites the guest relaxed to within 1 Å of one place, so it makes no hop between them."}, {"member": "Bi", "note": "From both sites the guest relaxed to within 1 Å of one place, so it makes no hop between them."}]}]}